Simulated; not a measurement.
{"formula": "Mg2Si", "space_group": "Fm-3m", "property": "the elastic constants, and the bulk, shear and Young's moduli", "method": {"name": "small strains, starting from the crystal as relaxed in r²SCAN", "program": "our DFT code", "run_in": "r²SCAN", "as_run": ["Our DFT code strained the relaxed crystal, in r²SCAN."], "in_general": "The cell is strained slightly along each independent direction, its atoms are relaxed, and the elastic constants are read from the stresses, in the ground state's own method and magnetic order. The moduli are Hill's means for a dense polycrystal at 0 K. They say how a perfect crystal gives at first, and nothing of when it yields or breaks. Our DFT code, VASP or ABINIT gives the forces and stresses, and our own scripts fit the constants to them. Outside our DFT code they also relax the atoms, and they correct VASP's stress for its cutoff."}, "notes": ["Our DFT code strained the relaxed crystal, in r²SCAN."], "structure": {"cell": {"a": 6.338}, "sites": [["Mg", "8c", 0.25, 0.25, 0.25], ["Si", "4a", 0, 0, 0]], "relaxed_in": "r²SCAN", "starting_structure": "a measured one from the Crystallography Open Database"}, "values": {"bulk_modulus_in_GPa": 58, "shear_modulus_in_GPa": 51, "Young's_modulus_in_GPa": 119}, "notes_on_the_results": {"notes": ["Elastic constants in GPa (atoms relaxed under strains of about 1%): C₁₁ = 128, C₁₂ = 23.3, C₄₄ = 50.3.", "A polycrystal, by Hill's mean: bulk modulus 58.2 GPa, shear modulus 51.1 GPa, Young's modulus 119 GPa, Poisson's ratio 0.16."]}, "run_times": {"this_calculation": ["Our DFT code, r²SCAN relaxation in a fixed cell for the elastic constants, 2 runs (3 atoms, 9×9×9 k-mesh, 3 steps): 8 to 10 s each on 4 vCPUs (Intel Xeon)."]}}